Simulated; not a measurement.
{"material": "amorphous B₁O₁.₀₉N₀.₂₇ on 4H-SiC", "family": "amorphous insulators on GaN and silicon carbide", "design": {"channel": "4H-SiC", "host": "B", "guest": null, "share": 0.1, "nitrogen": 0.2}, "what": "one periodic stack of amorphous B₁O₁.₀₉N₀.₂₇ and 4H-SiC(0001), with two interfaces", "formula": "B55C120H24N17O69Si120", "method": "Quenched from the melt with the learned potential PET-MAD, and partly relaxed in r²SCAN with the channel's inner planes held. The barriers use this stack's line-up, HSE06 edges for the channel, and dielectric-dependent PBE0 edges for the vibrating glass. The channel is two mirrored halves, whose backs are capped with hydrogen and face each other across a gap.", "check_against_measurements": {"summary": "Barriers for holes were compared with 18 photoemission values from three groups, mostly of simple oxides on GaN. A change of insulator within one group's values was 0.63 eV off, against 1.03 eV for predicting no change, but among the metal oxides alone it was hardly better than predicting no change. Barriers for electrons failed the same check (1.6 eV off, no better than no change), and oxynitrides, the interface's own dipole and the other properties are unchecked.", "properties": {"barrier for holes": {"bar": "missed, with an error in a change of 0.63 eV, where 0.5 was allowed and predicting no change gives 1.03", "least_change_taken_as_resolved": "0.65 eV"}}, "failed": {"barrier for electrons": "an error in a change of 1.63 eV, against a bar of 0.50 and 1.60 for predicting no change"}}, "known_limit": "Against 12 measured cases on GaN and SiC, ten of this method's conduction edges were within about 0.8 eV, as often high as low. MgO's was about 3 eV too low, and that of an oxide of Al and Ti 1.5 eV too high. So a change in the barrier for electrons between insulators was no better than predicting none.", "caveats": ["By our own rule, a cell is partly crystallised if its cations' strongest Bragg peak is over half a perfect crystal's. Glassy ones have 0.15 to 0.4 of it, and some lie between.", "The hybrid's gaps of these glasses can miss those of real films by about 2 eV either way. Silica's is 9.9 eV against a measured 8.9 (Afanas'ev and Stesmans, 2000), and MgO's barriers on GaN are 2.3 eV for holes and 0.1 for electrons, against a measured 1.2 and 2.8 (Supardan and colleagues, 2019)."], "quench_ps": 13.8, "partly_crystallised": false, "strongest_bragg_peak_of_the_cations": 0.16, "barriers_ev": {"electrons": 3.619, "holes": 1.613}, "r2scan_gap_at_one_k_point_ev": 1.249, "largest_force_left_ev_angstrom": 0.036, "structure_from_learned_potential": {"lattice_angstrom": [[9.228, 5.328, 0.0], [-9.228, 5.328, 0.0], [0.0, 0.0, 47.682]], "sites_fractional": [["Si", 0.0087, 0.5017, 0.5734], ["Si", 0.1644, 0.8313, 0.5745], ["Si", 0.0097, 0.0071, 0.5742], ["Si", 0.1616, 0.3297, 0.5744], ["Si", 0.3401, 0.6698, 0.5758], ["Si", 0.3386, 0.1706, 0.5734], ["Si", 0.498, 0.4978, 0.5777], ["Si", 0.6747, 0.8351, 0.5761], ["Si", 0.4933, 0.0022, 0.5746], ["Si", 0.6763, 0.3432, 0.5752], ["Si", 0.8324, 0.6639, 0.5744], ["Si", 0.8346, 0.1681, 0.5676], ["C", 0.1728, 0.6695, 0.5616], ["C", 0.3296, 0.9992, 0.5604], ["C", 0.1726, 0.1715, 0.5607], ["C", 0.3312, 0.4993, 0.5629], ["C", 0.5067, 0.8387, 0.5633], ["C", 0.5067, 0.3367, 0.562], ["C", 0.6666, 0.6666, 0.5624], ["C", 0.8382, 0.0024, 0.5616], ["C", 0.6665, 0.1692, 0.5626], ["C", 0.8411, 0.5033, 0.561], ["C", 0.9988, 0.8343, 0.5623], ["C", 1.0, 0.3339, 0.5594], ["Si", 0.1681, 0.6674, 0.5219], ["Si", 0.3321, 0.9992, 0.5215], ["Si", 0.1682, 0.1678, 0.5215], ["Si", 0.3332, 0.4999, 0.5228], ["Si", 0.5009, 0.8337, 0.5226], ["Si", 0.5015, 0.3346, 0.5223], ["Si", 0.6658, 0.6662, 0.5225], ["Si", 0.834, 0.9997, 0.5212], ["Si", 0.6658, 0.1673, 0.5215], ["Si", 0.8343, 0.5007, 0.5216], ["Si", 0.9998, 0.8335, 0.5221], ["Si", 0.0004, 0.3338, 0.5204], ["C", 0.1667, 0.5, 0.5088], ["C", 0.3333, 0.8333, 0.5088], ["C", 0.1667, 1.0, 0.5088], ["C", 0.3333, 0.3333, 0.5088], ["C", 0.5, 0.6667, 0.5088], ["C", 0.5, 0.1667, 0.5088], ["C", 0.6667, 0.5, 0.5088], ["C", 0.8333, 0.8333, 0.5088], ["C", 0.6667, 1.0, 0.5088], ["C", 0.8333, 0.3333, 0.5088], ["C", 0.0, 0.6667, 0.5088], ["C", 0.0, 0.1667, 0.5088], ["Si", 0.1667, 0.5, 0.4691], ["Si", 0.3333, 0.8333, 0.4691], ["Si", 0.1667, 1.0, 0.4691], ["Si", 0.3333, 0.3333, 0.4691], ["Si", 0.5, 0.6667, 0.4691], ["Si", 0.5, 0.1667, 0.4691], ["Si", 0.6667, 0.5, 0.4691], ["Si", 0.8333, 0.8333, 0.4691], ["Si", 0.6667, 1.0, 0.4691], ["Si", 0.8333, 0.3333, 0.4691], ["Si", 0.0, 0.6667, 0.4691], ["Si", 0.0, 0.1667, 0.4691], ["C", 0.1667, 0.6667, 0.4559], ["C", 0.3333, 0.0, 0.4559], ["C", 0.1667, 0.1667, 0.4559], ["C", 0.3333, 0.5, 0.4559], ["C", 0.5, 0.8333, 0.4559], ["C", 0.5, 0.3333, 0.4559], ["C", 0.6667, 0.6667, 0.4559], ["C", 0.8333, 0.0, 0.4559], ["C", 0.6667, 0.1667, 0.4559], ["C", 0.8333, 0.5, 0.4559], ["C", 0.0, 0.8333, 0.4559], ["C", 0.0, 0.3333, 0.4559], ["Si", 0.1667, 0.6667, 0.4163], ["Si", 0.3333, 0.0, 0.4163], ["Si", 0.1667, 0.1667, 0.4163], ["Si", 0.3333, 0.5, 0.4163], ["Si", 0.5, 0.8333, 0.4163], ["Si", 0.5, 0.3333, 0.4163], ["Si", 0.6667, 0.6667, 0.4163], ["Si", 0.8333, 0.0, 0.4163], ["Si", 0.6667, 0.1667, 0.4163], ["Si", 0.8333, 0.5, 0.4163], ["Si", 0.0, 0.8333, 0.4163], ["Si", 0.0, 0.3333, 0.4163], ["C", 1.0, 0.5, 0.4032], ["C", 0.1667, 0.8333, 0.4032], ["C", 0.0, 0.0, 0.4032], ["C", 0.1667, 0.3333, 0.4032], ["C", 0.3333, 0.6667, 0.4032], ["C", 0.3333, 0.1667, 0.4032], ["C", 0.5, 0.5, 0.4032], ["C", 0.6667, 0.8333, 0.4032], ["C", 0.5, 1.0, 0.4032], ["C", 0.6667, 0.3333, 0.4032], ["C", 0.8333, 0.6667, 0.4032], ["C", 0.8333, 0.1667, 0.4032], ["Si", 1.0, 0.5, 0.3635], ["Si", 0.1667, 0.8333, 0.3635], ["Si", 0.0, 0.0, 0.3635], ["Si", 0.1667, 0.3333, 0.3635], ["Si", 0.3333, 0.6667, 0.3635], ["Si", 0.3333, 0.1667, 0.3635], ["Si", 0.5, 0.5, 0.3635], ["Si", 0.6667, 0.8333, 0.3635], ["Si", 0.5, 1.0, 0.3635], ["Si", 0.6667, 0.3333, 0.3635], ["Si", 0.8333, 0.6667, 0.3635], ["Si", 0.8333, 0.1667, 0.3635], ["C", 0.1667, 0.6667, 0.3503], ["C", 0.3333, 0.0, 0.3503], ["C", 0.1667, 0.1667, 0.3503], ["C", 0.3333, 0.5, 0.3503], ["C", 0.5, 0.8333, 0.3503], ["C", 0.5, 0.3333, 0.3503], ["C", 0.6667, 0.6667, 0.3503], ["C", 0.8333, 0.0, 0.3503], ["C", 0.6667, 0.1667, 0.3503], ["C", 0.8333, 0.5, 0.3503], ["C", 0.0, 0.8333, 0.3503], ["C", 0.0, 0.3333, 0.3503], ["H", 0.1667, 0.6667, 0.3278], ["H", 0.3333, 0.0, 0.3278], ["H", 0.1667, 0.1667, 0.3278], ["H", 0.3333, 0.5, 0.3278], ["H", 0.5, 0.8333, 0.3278], ["H", 0.5, 0.3333, 0.3278], ["H", 0.6667, 0.6667, 0.3278], ["H", 0.8333, 0.0, 0.3278], ["H", 0.6667, 0.1667, 0.3278], ["H", 0.8333, 0.5, 0.3278], ["H", 0.0, 0.8333, 0.3278], ["H", 0.0, 0.3333, 0.3278], ["Si", 0.991, 0.4988, 0.9991], ["Si", 0.1786, 0.839, 0.9992], ["Si", 0.9957, 0.9888, 0.9993], ["Si", 0.1627, 0.3268, 0.0012], ["Si", 0.333, 0.6588, 0.999], ["Si", 0.3272, 0.1695, 0.9998], ["Si", 0.4973, 0.5027, 0.0013], ["Si", 0.664, 0.832, 0.9998], ["Si", 0.4982, 0.0035, 0.0014], ["Si", 0.6677, 0.3357, 0.0011], ["Si", 0.8335, 0.6694, 0.0027], ["Si", 0.8214, 0.1605, 0.9995], ["C", 0.1662, 0.6642, 0.0106], ["C", 0.3341, 0.0059, 0.0136], ["C", 0.159, 0.1597, 0.0136], ["C", 0.3282, 0.495, 0.0144], ["C", 0.4965, 0.8314, 0.0125], ["C", 0.4979, 0.334, 0.0122], ["C", 0.6649, 0.6678, 0.014], ["C", 0.8322, 0.9981, 0.012], ["C", 0.6639, 0.1677, 0.0145], ["C", 0.8311, 0.5013, 0.0146], ["C", 0.0062, 0.8321, 0.0137], ["C", 0.9941, 0.3307, 0.0109], ["Si", 0.1664, 0.6662, 0.052], ["Si", 0.3332, 0.0013, 0.053], ["Si", 0.165, 0.1647, 0.053], ["Si", 0.3324, 0.4994, 0.0533], ["Si", 0.4993, 0.8325, 0.0526], ["Si", 0.4995, 0.3332, 0.0526], ["Si", 0.6661, 0.667, 0.0533], ["Si", 0.8334, 0.9998, 0.0524], ["Si", 0.6663, 0.1669, 0.0534], ["Si", 0.8332, 0.5003, 0.0535], ["Si", 0.0022, 0.8337, 0.053], ["Si", 0.9986, 0.3328, 0.0522], ["C", 0.1667, 0.5, 0.0659], ["C", 0.3333, 0.8333, 0.0659], ["C", 0.1667, 1.0, 0.0659], ["C", 0.3333, 0.3333, 0.0659], ["C", 0.5, 0.6667, 0.0659], ["C", 0.5, 0.1667, 0.0659], ["C", 0.6667, 0.5, 0.0659], ["C", 0.8333, 0.8333, 0.0659], ["C", 0.6667, 1.0, 0.0659], ["C", 0.8333, 0.3333, 0.0659], ["C", 0.0, 0.6667, 0.0659], ["C", 0.0, 0.1667, 0.0659], ["Si", 0.1667, 0.5, 0.1056], ["Si", 0.3333, 0.8333, 0.1056], ["Si", 0.1667, 1.0, 0.1056], ["Si", 0.3333, 0.3333, 0.1056], ["Si", 0.5, 0.6667, 0.1056], ["Si", 0.5, 0.1667, 0.1056], ["Si", 0.6667, 0.5, 0.1056], ["Si", 0.8333, 0.8333, 0.1056], ["Si", 0.6667, 1.0, 0.1056], ["Si", 0.8333, 0.3333, 0.1056], ["Si", 0.0, 0.6667, 0.1056], ["Si", 0.0, 0.1667, 0.1056], ["C", 0.1667, 0.6667, 0.1188], ["C", 0.3333, 0.0, 0.1188], ["C", 0.1667, 0.1667, 0.1188], ["C", 0.3333, 0.5, 0.1188], ["C", 0.5, 0.8333, 0.1188], ["C", 0.5, 0.3333, 0.1188], ["C", 0.6667, 0.6667, 0.1188], ["C", 0.8333, 0.0, 0.1188], ["C", 0.6667, 0.1667, 0.1188], ["C", 0.8333, 0.5, 0.1188], ["C", 0.0, 0.8333, 0.1188], ["C", 0.0, 0.3333, 0.1188], ["Si", 0.1667, 0.6667, 0.1584], ["Si", 0.3333, 0.0, 0.1584], ["Si", 0.1667, 0.1667, 0.1584], ["Si", 0.3333, 0.5, 0.1584], ["Si", 0.5, 0.8333, 0.1584], ["Si", 0.5, 0.3333, 0.1584], ["Si", 0.6667, 0.6667, 0.1584], ["Si", 0.8333, 0.0, 0.1584], ["Si", 0.6667, 0.1667, 0.1584], ["Si", 0.8333, 0.5, 0.1584], ["Si", 0.0, 0.8333, 0.1584], ["Si", 0.0, 0.3333, 0.1584], ["C", 1.0, 0.5, 0.1715], ["C", 0.1667, 0.8333, 0.1715], ["C", 0.0, 0.0, 0.1715], ["C", 0.1667, 0.3333, 0.1715], ["C", 0.3333, 0.6667, 0.1715], ["C", 0.3333, 0.1667, 0.1715], ["C", 0.5, 0.5, 0.1715], ["C", 0.6667, 0.8333, 0.1715], ["C", 0.5, 1.0, 0.1715], ["C", 0.6667, 0.3333, 0.1715], ["C", 0.8333, 0.6667, 0.1715], ["C", 0.8333, 0.1667, 0.1715], ["Si", 1.0, 0.5, 0.2112], ["Si", 0.1667, 0.8333, 0.2112], ["Si", 0.0, 0.0, 0.2112], ["Si", 0.1667, 0.3333, 0.2112], ["Si", 0.3333, 0.6667, 0.2112], ["Si", 0.3333, 0.1667, 0.2112], ["Si", 0.5, 0.5, 0.2112], ["Si", 0.6667, 0.8333, 0.2112], ["Si", 0.5, 1.0, 0.2112], ["Si", 0.6667, 0.3333, 0.2112], ["Si", 0.8333, 0.6667, 0.2112], ["Si", 0.8333, 0.1667, 0.2112], ["C", 0.1667, 0.6667, 0.2244], ["C", 0.3333, 0.0, 0.2244], ["C", 0.1667, 0.1667, 0.2244], ["C", 0.3333, 0.5, 0.2244], ["C", 0.5, 0.8333, 0.2244], ["C", 0.5, 0.3333, 0.2244], ["C", 0.6667, 0.6667, 0.2244], ["C", 0.8333, 0.0, 0.2244], ["C", 0.6667, 0.1667, 0.2244], ["C", 0.8333, 0.5, 0.2244], ["C", 0.0, 0.8333, 0.2244], ["C", 0.0, 0.3333, 0.2244], ["H", 0.1667, 0.6667, 0.2469], ["H", 0.3333, 0.0, 0.2469], ["H", 0.1667, 0.1667, 0.2469], ["H", 0.3333, 0.5, 0.2469], ["H", 0.5, 0.8333, 0.2469], ["H", 0.5, 0.3333, 0.2469], ["H", 0.6667, 0.6667, 0.2469], ["H", 0.8333, 0.0, 0.2469], ["H", 0.6667, 0.1667, 0.2469], ["H", 0.8333, 0.5, 0.2469], ["H", 0.0, 0.8333, 0.2469], ["H", 0.0, 0.3333, 0.2469], ["O", 0.2225, 0.2505, 0.9236], ["B", 0.9747, 0.5534, 0.7306], ["O", 0.49, 0.451, 0.6638], ["B", 0.5225, 0.5372, 0.6376], ["O", 0.357, 0.3854, 0.7249], ["O", 0.6069, 0.681, 0.6457], ["B", 0.9972, 0.1986, 0.7614], ["B", 0.9607, 0.2359, 0.663], ["O", 0.6619, 0.3591, 0.8834], ["O", 0.4858, 0.5171, 0.9674], ["O", 0.8675, 0.386, 0.8206], ["O", 0.2819, 0.9839, 0.6436], ["O", 0.2051, 0.8868, 0.7], ["O", 0.1463, 0.8139, 0.6085], ["O", 0.2229, 0.1801, 0.8556], ["B", 0.3581, 0.9546, 0.9511], ["B", 0.5946, 0.1358, 0.7157], ["O", 0.3615, 0.9931, 0.9238], ["B", 0.0737, 0.3499, 0.8714], ["B", 0.8239, 0.918, 0.8544], ["N", 0.6925, 0.1342, 0.6366], ["B", 0.0778, 0.1277, 0.8523], ["B", 0.0819, 0.8706, 0.6884], ["O", 0.3354, 0.1564, 0.6077], ["B", 0.6724, 0.4204, 0.9092], ["N", 0.7272, 0.5889, 0.693], ["O", 0.2746, 0.1426, 0.7113], ["O", 0.954, 0.4927, 0.9651], ["N", 0.3802, 0.5149, 0.9224], ["O", 0.5736, 0.6001, 0.8862], ["N", 0.9571, 0.4339, 0.7124], ["O", 0.1263, 0.6254, 0.7331], ["N", 0.8092, 0.4836, 0.9245], ["O", 0.1039, 0.9341, 0.8051], ["N", 0.9678, 0.771, 0.9273], ["B", 0.1787, 0.4286, 0.7921], ["O", 0.3082, 0.9749, 0.7448], ["B", 0.9922, 0.9689, 0.7513], ["B", 0.2991, 0.1078, 0.8582], ["B", 0.6767, 0.2556, 0.8725], ["N", 0.4865, 0.4794, 0.6117], ["B", 0.9351, 0.81, 0.9535], ["B", 0.3731, 0.7626, 0.6332], ["B", 0.7946, 0.264, 0.8045], ["O", 0.3423, 0.6331, 0.9646], ["B", 0.2498, 0.0091, 0.8107], ["O", 0.0055, 0.367, 0.6493], ["O", 0.8564, 0.1408, 0.7533], ["B", 0.2509, 0.3823, 0.7081], ["B", 0.4614, 0.5648, 0.7984], ["O", 0.6442, 0.9739, 0.9296], ["B", 0.8553, 0.6859, 0.753], ["N", 0.4631, 0.0148, 0.6096], ["O", 0.8407, 0.6883, 0.9688], ["O", 0.879, 0.5803, 0.7427], ["B", 0.7208, 0.8026, 0.6356], ["O", 0.7388, 0.6333, 0.7713], ["B", 0.7084, 0.2551, 0.6268], ["B", 0.6676, 0.8644, 0.9377], ["B", 0.3523, 0.2572, 0.7298], ["O", 0.9875, 0.9492, 0.9648], ["B", 0.1657, 0.134, 0.6942], ["O", 0.1738, 0.3116, 0.967], ["O", 0.0578, 0.1094, 0.7561], ["N", 0.9721, 0.9856, 0.8421], ["B", 0.0024, 0.4271, 0.8311], ["N", 0.4995, 0.0121, 0.9651], ["B", 0.5035, 0.5132, 0.9093], ["B", 0.0502, 0.3882, 0.6222], ["B", 0.7328, 0.6895, 0.7961], ["O", 0.8871, 0.2103, 0.6874], ["B", 0.3216, 0.9849, 0.7155], ["B", 0.1153, 0.5137, 0.7162], ["B", 0.6817, 0.7369, 0.8919], ["O", 0.8262, 0.6392, 0.6085], ["O", 0.6247, 0.1031, 0.7419], ["N", 0.3293, 0.4926, 0.7912], ["B", 0.7255, 0.0819, 0.8418], ["O", 0.7237, 0.9557, 0.8489], ["O", 0.3585, 0.6802, 0.6101], ["B", 0.247, 0.3834, 0.9133], ["O", 0.9861, 0.7348, 0.6789], ["B", 0.6034, 0.5181, 0.6801], ["B", 0.0474, 0.8055, 0.9014], ["B", 0.0418, 0.1537, 0.6222], ["B", 0.219, 0.8428, 0.6337], ["B", 0.6391, 0.0473, 0.9531], ["O", 0.7618, 0.273, 0.7773], ["N", 0.7183, 0.3702, 0.6119], ["O", 0.692, 0.3541, 0.9669], ["O", 0.083, 0.3309, 0.7721], ["B", 0.3013, 0.0153, 0.9008], ["N", 0.6887, 0.1545, 0.8616], ["O", 0.3057, 0.1804, 0.9652], ["O", 0.8484, 0.7839, 0.8117], ["O", 0.8392, 0.8648, 0.6533], ["O", 0.7169, 0.8566, 0.6094], ["N", 0.9367, 0.8347, 0.7469], ["B", 0.8189, 0.4453, 0.953], ["O", 0.0274, 0.4361, 0.8596], ["O", 0.1616, 0.9251, 0.8917], ["B", 0.9794, 0.9006, 0.8196], ["O", 0.2278, 0.4963, 0.7088], ["O", 0.0237, 0.2162, 0.8591], ["B", 0.8485, 0.3012, 0.7005], ["N", 0.9827, 0.1284, 0.6495], ["O", 0.7578, 0.1287, 0.8143], ["O", 0.9817, 0.6683, 0.8889], ["N", 0.0995, 0.2963, 0.6091], ["O", 0.2492, 0.7447, 0.6458], ["O", 0.3046, 0.0253, 0.8374], ["O", 0.7023, 0.2536, 0.7021], ["O", 0.5556, 0.4273, 0.9187], ["O", 0.4604, 0.0574, 0.704], ["B", 0.7918, 0.5192, 0.6247], ["O", 0.6648, 0.8305, 0.9656], ["B", 0.5589, 0.0056, 0.6315], ["B", 0.8467, 0.6254, 0.6749], ["O", 0.825, 0.5321, 0.6519], ["O", 0.1606, 0.3963, 0.8943], ["B", 0.3629, 0.0599, 0.6206], ["O", 0.2276, 0.8687, 0.9653], ["N", 0.0613, 0.9966, 0.6822], ["O", 0.3504, 0.0713, 0.7904], ["O", 0.5076, 0.8712, 0.6429], ["O", 0.5945, 0.6413, 0.8074], ["O", 0.1174, 0.4614, 0.8142], ["B", 0.9542, 0.991, 0.6621], ["B", 0.9117, 0.6262, 0.9148], ["O", 0.03, 0.4873, 0.6072], ["O", 0.6915, 0.7837, 0.919], ["O", 0.4098, 0.2307, 0.7527], ["B", 0.2352, 0.2433, 0.9521], ["O", 0.7911, 0.8106, 0.8734], ["O", 0.3782, 0.1255, 0.8825], ["B", 0.4002, 0.5553, 0.9519], ["B", 0.3562, 0.0888, 0.7621], ["B", 0.7478, 0.1736, 0.7576], ["O", 0.1635, 0.2619, 0.6921], ["O", 0.0277, 0.0341, 0.6079], ["O", 0.7724, 0.1342, 0.966]]}, "structure_after_r2scan": {"lattice_angstrom": [[9.228, 5.328, 0.0], [-9.228, 5.328, 0.0], [0.0, 0.0, 47.682]], "sites_fractional": [["Si", 0.0071, 0.4997, 0.5738], ["Si", 0.1623, 0.8291, 0.5747], ["Si", 0.0076, 0.0038, 0.5742], ["Si", 0.1594, 0.327, 0.5748], ["Si", 0.3384, 0.6681, 0.576], ["Si", 0.3367, 0.1686, 0.5737], ["Si", 0.495, 0.4952, 0.5778], ["Si", 0.6725, 0.8328, 0.576], ["Si", 0.4922, 0.001, 0.5747], ["Si", 0.6741, 0.3406, 0.5751], ["Si", 0.8303, 0.6616, 0.5747], ["Si", 0.8341, 0.1666, 0.568], ["C", 0.1712, 0.6679, 0.5618], ["C", 0.3279, 0.9975, 0.5605], ["C", 0.1708, 0.1692, 0.5608], ["C", 0.3292, 0.4976, 0.5629], ["C", 0.5049, 0.837, 0.5631], ["C", 0.5047, 0.3346, 0.5619], ["C", 0.665, 0.6646, 0.5623], ["C", 0.8367, 0.0005, 0.5615], ["C", 0.6658, 0.1674, 0.5624], ["C", 0.8397, 0.5016, 0.561], ["C", 0.9971, 0.8317, 0.5623], ["C", 0.999, 0.333, 0.5593], ["Si", 0.1678, 0.6671, 0.5222], ["Si", 0.3317, 0.9988, 0.5217], ["Si", 0.1682, 0.1677, 0.5217], ["Si", 0.3326, 0.4993, 0.5229], ["Si", 0.5006, 0.8333, 0.5228], ["Si", 0.5012, 0.3343, 0.5224], ["Si", 0.6655, 0.6657, 0.5227], ["Si", 0.8339, 0.9996, 0.5214], ["Si", 0.666, 0.167, 0.5215], ["Si", 0.8343, 0.5006, 0.5218], ["Si", 0.9994, 0.833, 0.5223], ["Si", 0.0002, 0.3339, 0.5205], ["C", 0.1667, 0.5, 0.5088], ["C", 0.3333, 0.8333, 0.5088], ["C", 0.1667, 1.0, 0.5088], ["C", 0.3333, 0.3333, 0.5088], ["C", 0.5, 0.6667, 0.5088], ["C", 0.5, 0.1667, 0.5088], ["C", 0.6667, 0.5, 0.5088], ["C", 0.8333, 0.8333, 0.5088], ["C", 0.6667, 1.0, 0.5088], ["C", 0.8333, 0.3333, 0.5088], ["C", 0.0, 0.6667, 0.5088], ["C", 0.0, 0.1667, 0.5088], ["Si", 0.1667, 0.5, 0.4691], ["Si", 0.3333, 0.8333, 0.4691], ["Si", 0.1667, 1.0, 0.4691], ["Si", 0.3333, 0.3333, 0.4691], ["Si", 0.5, 0.6667, 0.4691], ["Si", 0.5, 0.1667, 0.4691], ["Si", 0.6667, 0.5, 0.4691], ["Si", 0.8333, 0.8333, 0.4691], ["Si", 0.6667, 1.0, 0.4691], ["Si", 0.8333, 0.3333, 0.4691], ["Si", 0.0, 0.6667, 0.4691], ["Si", 0.0, 0.1667, 0.4691], ["C", 0.1667, 0.6667, 0.4559], ["C", 0.3333, 0.0, 0.4559], ["C", 0.1667, 0.1667, 0.4559], ["C", 0.3333, 0.5, 0.4559], ["C", 0.5, 0.8333, 0.4559], ["C", 0.5, 0.3333, 0.4559], ["C", 0.6667, 0.6667, 0.4559], ["C", 0.8333, 0.0, 0.4559], ["C", 0.6667, 0.1667, 0.4559], ["C", 0.8333, 0.5, 0.4559], ["C", 0.0, 0.8333, 0.4559], ["C", 0.0, 0.3333, 0.4559], ["Si", 0.1667, 0.6667, 0.4163], ["Si", 0.3333, 0.0, 0.4163], ["Si", 0.1667, 0.1667, 0.4163], ["Si", 0.3333, 0.5, 0.4163], ["Si", 0.5, 0.8333, 0.4163], ["Si", 0.5, 0.3333, 0.4163], ["Si", 0.6667, 0.6667, 0.4163], ["Si", 0.8333, 0.0, 0.4163], ["Si", 0.6667, 0.1667, 0.4163], ["Si", 0.8333, 0.5, 0.4163], ["Si", 0.0, 0.8333, 0.4163], ["Si", 0.0, 0.3333, 0.4163], ["C", 1.0, 0.5, 0.4032], ["C", 0.1667, 0.8333, 0.4032], ["C", 0.0, 0.0, 0.4032], ["C", 0.1667, 0.3333, 0.4032], ["C", 0.3333, 0.6667, 0.4032], ["C", 0.3333, 0.1667, 0.4032], ["C", 0.5, 0.5, 0.4032], ["C", 0.6667, 0.8333, 0.4032], ["C", 0.5, 1.0, 0.4032], ["C", 0.6667, 0.3333, 0.4032], ["C", 0.8333, 0.6667, 0.4032], ["C", 0.8333, 0.1667, 0.4032], ["Si", 1.0, 0.5, 0.3635], ["Si", 0.1667, 0.8333, 0.3635], ["Si", 0.0, 0.0, 0.3635], ["Si", 0.1667, 0.3333, 0.3635], ["Si", 0.3333, 0.6667, 0.3635], ["Si", 0.3333, 0.1667, 0.3635], ["Si", 0.5, 0.5, 0.3635], ["Si", 0.6667, 0.8333, 0.3635], ["Si", 0.5, 1.0, 0.3635], ["Si", 0.6667, 0.3333, 0.3635], ["Si", 0.8333, 0.6667, 0.3635], ["Si", 0.8333, 0.1667, 0.3635], ["C", 0.1667, 0.6667, 0.3503], ["C", 0.3333, 0.0, 0.3503], ["C", 0.1667, 0.1667, 0.3503], ["C", 0.3333, 0.5, 0.3503], ["C", 0.5, 0.8333, 0.3503], ["C", 0.5, 0.3333, 0.3503], ["C", 0.6667, 0.6667, 0.3503], ["C", 0.8333, 0.0, 0.3503], ["C", 0.6667, 0.1667, 0.3503], ["C", 0.8333, 0.5, 0.3503], ["C", 0.0, 0.8333, 0.3503], ["C", 0.0, 0.3333, 0.3503], ["H", 0.1667, 0.6667, 0.3278], ["H", 0.3333, 0.0, 0.3278], ["H", 0.1667, 0.1667, 0.3278], ["H", 0.3333, 0.5, 0.3278], ["H", 0.5, 0.8333, 0.3278], ["H", 0.5, 0.3333, 0.3278], ["H", 0.6667, 0.6667, 0.3278], ["H", 0.8333, 0.0, 0.3278], ["H", 0.6667, 0.1667, 0.3278], ["H", 0.8333, 0.5, 0.3278], ["H", 0.0, 0.8333, 0.3278], ["H", 0.0, 0.3333, 0.3278], ["Si", 0.9916, 0.4987, 0.9989], ["Si", 0.1798, 0.8386, 0.9988], ["Si", 0.9959, 0.9884, 0.9992], ["Si", 0.164, 0.3269, 0.001], ["Si", 0.3336, 0.6581, 0.9989], ["Si", 0.3281, 0.169, 0.9998], ["Si", 0.4996, 0.5034, 0.0015], ["Si", 0.6647, 0.8323, 0.9999], ["Si", 0.4992, 0.003, 0.0014], ["Si", 0.6682, 0.3354, 0.0011], ["Si", 0.8335, 0.6689, 0.0026], ["Si", 0.8227, 0.1609, 0.9996], ["C", 0.1668, 0.6638, 0.0106], ["C", 0.3346, 0.0056, 0.0137], ["C", 0.1594, 0.1593, 0.0136], ["C", 0.3293, 0.4947, 0.0144], ["C", 0.4967, 0.8309, 0.0126], ["C", 0.4987, 0.3338, 0.0122], ["C", 0.6661, 0.6684, 0.0143], ["C", 0.833, 0.9984, 0.0122], ["C", 0.6648, 0.1677, 0.0145], ["C", 0.8316, 0.5014, 0.0146], ["C", 0.0069, 0.8317, 0.0136], ["C", 0.9954, 0.3308, 0.0109], ["Si", 0.1665, 0.666, 0.0518], ["Si", 0.3332, 0.0013, 0.0529], ["Si", 0.1648, 0.1644, 0.0529], ["Si", 0.3325, 0.4993, 0.0532], ["Si", 0.4992, 0.8323, 0.0525], ["Si", 0.4996, 0.333, 0.0525], ["Si", 0.6663, 0.6671, 0.0533], ["Si", 0.8336, 0.9998, 0.0523], ["Si", 0.6663, 0.1669, 0.0533], ["Si", 0.8332, 0.5003, 0.0534], ["Si", 0.0024, 0.8335, 0.0528], ["Si", 0.9988, 0.3327, 0.052], ["C", 0.1667, 0.5, 0.0659], ["C", 0.3333, 0.8333, 0.0659], ["C", 0.1667, 1.0, 0.0659], ["C", 0.3333, 0.3333, 0.0659], ["C", 0.5, 0.6667, 0.0659], ["C", 0.5, 0.1667, 0.0659], ["C", 0.6667, 0.5, 0.0659], ["C", 0.8333, 0.8333, 0.0659], ["C", 0.6667, 1.0, 0.0659], ["C", 0.8333, 0.3333, 0.0659], ["C", 0.0, 0.6667, 0.0659], ["C", 0.0, 0.1667, 0.0659], ["Si", 0.1667, 0.5, 0.1056], ["Si", 0.3333, 0.8333, 0.1056], ["Si", 0.1667, 1.0, 0.1056], ["Si", 0.3333, 0.3333, 0.1056], ["Si", 0.5, 0.6667, 0.1056], ["Si", 0.5, 0.1667, 0.1056], ["Si", 0.6667, 0.5, 0.1056], ["Si", 0.8333, 0.8333, 0.1056], ["Si", 0.6667, 1.0, 0.1056], ["Si", 0.8333, 0.3333, 0.1056], ["Si", 0.0, 0.6667, 0.1056], ["Si", 0.0, 0.1667, 0.1056], ["C", 0.1667, 0.6667, 0.1188], ["C", 0.3333, 0.0, 0.1188], ["C", 0.1667, 0.1667, 0.1188], ["C", 0.3333, 0.5, 0.1188], ["C", 0.5, 0.8333, 0.1188], ["C", 0.5, 0.3333, 0.1188], ["C", 0.6667, 0.6667, 0.1188], ["C", 0.8333, 0.0, 0.1188], ["C", 0.6667, 0.1667, 0.1188], ["C", 0.8333, 0.5, 0.1188], ["C", 0.0, 0.8333, 0.1188], ["C", 0.0, 0.3333, 0.1188], ["Si", 0.1667, 0.6667, 0.1584], ["Si", 0.3333, 0.0, 0.1584], ["Si", 0.1667, 0.1667, 0.1584], ["Si", 0.3333, 0.5, 0.1584], ["Si", 0.5, 0.8333, 0.1584], ["Si", 0.5, 0.3333, 0.1584], ["Si", 0.6667, 0.6667, 0.1584], ["Si", 0.8333, 0.0, 0.1584], ["Si", 0.6667, 0.1667, 0.1584], ["Si", 0.8333, 0.5, 0.1584], ["Si", 0.0, 0.8333, 0.1584], ["Si", 0.0, 0.3333, 0.1584], ["C", 1.0, 0.5, 0.1715], ["C", 0.1667, 0.8333, 0.1715], ["C", 0.0, 0.0, 0.1715], ["C", 0.1667, 0.3333, 0.1715], ["C", 0.3333, 0.6667, 0.1715], ["C", 0.3333, 0.1667, 0.1715], ["C", 0.5, 0.5, 0.1715], ["C", 0.6667, 0.8333, 0.1715], ["C", 0.5, 1.0, 0.1715], ["C", 0.6667, 0.3333, 0.1715], ["C", 0.8333, 0.6667, 0.1715], ["C", 0.8333, 0.1667, 0.1715], ["Si", 1.0, 0.5, 0.2112], ["Si", 0.1667, 0.8333, 0.2112], ["Si", 0.0, 0.0, 0.2112], ["Si", 0.1667, 0.3333, 0.2112], ["Si", 0.3333, 0.6667, 0.2112], ["Si", 0.3333, 0.1667, 0.2112], ["Si", 0.5, 0.5, 0.2112], ["Si", 0.6667, 0.8333, 0.2112], ["Si", 0.5, 1.0, 0.2112], ["Si", 0.6667, 0.3333, 0.2112], ["Si", 0.8333, 0.6667, 0.2112], ["Si", 0.8333, 0.1667, 0.2112], ["C", 0.1667, 0.6667, 0.2244], ["C", 0.3333, 0.0, 0.2244], ["C", 0.1667, 0.1667, 0.2244], ["C", 0.3333, 0.5, 0.2244], ["C", 0.5, 0.8333, 0.2244], ["C", 0.5, 0.3333, 0.2244], ["C", 0.6667, 0.6667, 0.2244], ["C", 0.8333, 0.0, 0.2244], ["C", 0.6667, 0.1667, 0.2244], ["C", 0.8333, 0.5, 0.2244], ["C", 0.0, 0.8333, 0.2244], ["C", 0.0, 0.3333, 0.2244], ["H", 0.1667, 0.6667, 0.2469], ["H", 0.3333, 0.0, 0.2469], ["H", 0.1667, 0.1667, 0.2469], ["H", 0.3333, 0.5, 0.2469], ["H", 0.5, 0.8333, 0.2469], ["H", 0.5, 0.3333, 0.2469], ["H", 0.6667, 0.6667, 0.2469], ["H", 0.8333, 0.0, 0.2469], ["H", 0.6667, 0.1667, 0.2469], ["H", 0.8333, 0.5, 0.2469], ["H", 0.0, 0.8333, 0.2469], ["H", 0.0, 0.3333, 0.2469], ["O", 0.222, 0.2474, 0.9237], ["B", 0.9592, 0.5288, 0.7311], ["O", 0.4757, 0.4441, 0.6635], ["B", 0.5126, 0.5288, 0.6374], ["O", 0.3536, 0.377, 0.7231], ["O", 0.5979, 0.6731, 0.6447], ["B", 0.9874, 0.1686, 0.7617], ["B", 0.9512, 0.2234, 0.6628], ["O", 0.6692, 0.3585, 0.8827], ["O", 0.4942, 0.5231, 0.9678], ["O", 0.9102, 0.3828, 0.8147], ["O", 0.2787, 0.9789, 0.6437], ["O", 0.1917, 0.8718, 0.7004], ["O", 0.1421, 0.8111, 0.6086], ["O", 0.2277, 0.1758, 0.855], ["B", 0.3619, 0.9555, 0.9509], ["B", 0.5823, 0.1087, 0.7171], ["O", 0.3678, 0.9942, 0.9236], ["B", 0.0688, 0.3322, 0.8762], ["B", 0.8271, 0.9153, 0.8571], ["N", 0.6939, 0.1282, 0.6349], ["B", 0.0801, 0.1173, 0.856], ["B", 0.0686, 0.8571, 0.6889], ["O", 0.3324, 0.1519, 0.6078], ["B", 0.6723, 0.41, 0.9091], ["N", 0.7124, 0.5764, 0.6929], ["O", 0.2696, 0.1338, 0.7099], ["O", 0.9547, 0.4931, 0.9651], ["N", 0.3858, 0.5082, 0.9235], ["O", 0.5856, 0.5873, 0.8893], ["N", 0.945, 0.4113, 0.713], ["O", 0.111, 0.6072, 0.7332], ["N", 0.8086, 0.4816, 0.9246], ["O", 0.091, 0.9256, 0.805], ["N", 0.967, 0.7677, 0.9275], ["B", 0.1807, 0.3828, 0.7928], ["O", 0.2925, 0.9639, 0.7452], ["B", 0.9824, 0.9405, 0.7517], ["B", 0.3, 0.0993, 0.857], ["B", 0.6761, 0.2559, 0.8692], ["N", 0.4766, 0.4698, 0.6114], ["B", 0.934, 0.8082, 0.9534], ["B", 0.37, 0.759, 0.6334], ["B", 0.8203, 0.25, 0.8035], ["O", 0.3434, 0.6312, 0.9647], ["B", 0.2376, 0.0, 0.8102], ["O", 0.9957, 0.3555, 0.6494], ["O", 0.8477, 0.1127, 0.7529], ["B", 0.2422, 0.3714, 0.7076], ["B", 0.4559, 0.5464, 0.7958], ["O", 0.6471, 0.9763, 0.9298], ["B", 0.8476, 0.6608, 0.7547], ["N", 0.4614, 0.0129, 0.6097], ["O", 0.8384, 0.6874, 0.9688], ["O", 0.8603, 0.5499, 0.7435], ["B", 0.7137, 0.7955, 0.6353], ["O", 0.7437, 0.6149, 0.7756], ["B", 0.707, 0.2495, 0.6259], ["B", 0.6688, 0.8659, 0.9379], ["B", 0.3485, 0.2483, 0.7281], ["O", 0.9869, 0.9478, 0.9648], ["B", 0.1563, 0.1225, 0.694], ["O", 0.1765, 0.311, 0.967], ["O", 0.0497, 0.0816, 0.7563], ["N", 0.973, 0.9807, 0.8444], ["B", 0.0201, 0.391, 0.8312], ["N", 0.5021, 0.0135, 0.9652], ["B", 0.5066, 0.4976, 0.9112], ["B", 0.0432, 0.3795, 0.6225], ["B", 0.7276, 0.6845, 0.7975], ["O", 0.872, 0.1912, 0.6865], ["B", 0.3093, 0.9645, 0.7162], ["B", 0.1032, 0.497, 0.7163], ["B", 0.6857, 0.7287, 0.8936], ["O", 0.8203, 0.6338, 0.6087], ["O", 0.6127, 0.0711, 0.7427], ["N", 0.328, 0.4602, 0.7867], ["B", 0.7393, 0.0819, 0.8422], ["O", 0.7302, 0.9602, 0.8543], ["O", 0.357, 0.6776, 0.6101], ["B", 0.2466, 0.3832, 0.9149], ["O", 0.9722, 0.7221, 0.6792], ["B", 0.5882, 0.5073, 0.6804], ["B", 0.0504, 0.804, 0.9021], ["B", 0.0365, 0.1449, 0.6223], ["B", 0.2136, 0.8379, 0.634], ["B", 0.6419, 0.0495, 0.9532], ["O", 0.7479, 0.2337, 0.779], ["N", 0.715, 0.365, 0.6115], ["O", 0.6927, 0.3528, 0.9671], ["O", 0.0695, 0.2989, 0.7736], ["B", 0.3062, 0.0127, 0.9003], ["N", 0.6797, 0.156, 0.8557], ["O", 0.3061, 0.1777, 0.9653], ["O", 0.8336, 0.7915, 0.813], ["O", 0.8307, 0.8552, 0.653], ["O", 0.7117, 0.8526, 0.6092], ["N", 0.925, 0.8066, 0.7465], ["B", 0.819, 0.4449, 0.9531], ["O", 0.0182, 0.4023, 0.8598], ["O", 0.1639, 0.9252, 0.8929], ["B", 0.9719, 0.8979, 0.8207], ["O", 0.2189, 0.4854, 0.7086], ["O", 0.0262, 0.1912, 0.8704], ["B", 0.8353, 0.2797, 0.7012], ["N", 0.9771, 0.1185, 0.6494], ["O", 0.8048, 0.1259, 0.8163], ["O", 0.9874, 0.6667, 0.8894], ["N", 0.0914, 0.2875, 0.6091], ["O", 0.2443, 0.7391, 0.6455], ["O", 0.2932, 0.0088, 0.8367], ["O", 0.6893, 0.2296, 0.7041], ["O", 0.5482, 0.4015, 0.9195], ["O", 0.4482, 0.0313, 0.7051], ["B", 0.7852, 0.5127, 0.6247], ["O", 0.6655, 0.8337, 0.966], ["B", 0.5573, 0.0011, 0.6312], ["B", 0.8326, 0.6133, 0.6755], ["O", 0.8117, 0.5211, 0.652], ["O", 0.1559, 0.4042, 0.8984], ["B", 0.3598, 0.0554, 0.6208], ["O", 0.2311, 0.868, 0.9652], ["N", 0.0503, 0.9842, 0.6826], ["O", 0.3361, 0.0695, 0.79], ["O", 0.5036, 0.8678, 0.6431], ["O", 0.5842, 0.638, 0.8057], ["O", 0.1355, 0.3875, 0.8199], ["B", 0.9467, 0.9806, 0.6621], ["B", 0.9132, 0.6231, 0.9147], ["O", 0.0287, 0.4827, 0.6074], ["O", 0.6906, 0.7828, 0.9198], ["O", 0.4068, 0.2228, 0.751], ["B", 0.2357, 0.2402, 0.9521], ["O", 0.7916, 0.8006, 0.8745], ["O", 0.3824, 0.1164, 0.8809], ["B", 0.4051, 0.5561, 0.9522], ["B", 0.3455, 0.0822, 0.7616], ["B", 0.7362, 0.1405, 0.7583], ["O", 0.1494, 0.2484, 0.6928], ["O", 0.0248, 0.0262, 0.6079], ["O", 0.7753, 0.1364, 0.9661]]}, "definitions": "The barrier for holes is the channel's valence edge less the insulator's, and that for electrons is the insulator's conduction edge less the channel's. By our own rule, the glass's valence edge passes over one filled level for every 20 anions, which in oxides usually puts it 0.2 to 0.7 eV under the highest, and with nitrogen can put it further. Its conduction edge passes over up to as many empty levels that are spread over fewer than ten atoms.", "run_times": ["r²SCAN and HSE06 on the channel's crystal (8 atoms): 8 s on 16 vCPUs (Intel Xeon).", "melt, quench and vibrations of the glass with PET-MAD, 6 runs (137 atoms): 1,628 to 3,449 s each on 4 vCPUs (AMD EPYC, Intel Xeon).", "r²SCAN relaxation of the glass in the DFT code, 6 runs (137 atoms): 357 to 791 s each on 16 vCPUs (AMD EPYC, Intel Xeon).", "levels of the glass in the DFT code, once with HSE06 and twice with dielectric-dependent PBE0, 6 runs (137 atoms): 206 to 301 s each on 16 vCPUs (AMD EPYC).", "melt and quench of the insulator on the channel with PET-MAD, 10 runs (309 atoms): 656 to 1,966 s each on 16 vCPUs (AMD EPYC, Intel Xeon).", "r²SCAN relaxation of the stack in the DFT code, 10 runs (405 atoms): 210 to 506 s each on 16 vCPUs (Intel Xeon)."]}